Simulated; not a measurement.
{"formula": "NiFeO3", "space_group": "R3", "property": "lattice thermal conductivity", "of": {"temperature_K": 600}, "method": {"name": "the phonons' Boltzmann equation with three-phonon, four-phonon and isotope scattering but none by spins, and wave-like tunnelling between branches, on forces from r²SCAN+U", "program": "The DFT code, phono3py 4.13 and FourPhonon 1.3, with our own scripts for the force constants", "known_error": "In our test of r²SCAN near 300 K on 44 crystals that are bonded in three dimensions, it lay typically 13% above single crystals' measured values and 50% above polycrystals', and one in ten was off by a factor of 2. None of those was a metal or a magnet, or held hydrogen."}, "notes": ["The crystal is taken as perfectly ordered, and any mixing of its elements on one kind of site, as in a solid solution, would usually lower the conductivity, and greatly if their masses differ widely.", "The conductivity is a mean over directions, for the perfect lattice as it is at 0 K, whether or not that survives to this temperature.", "The force constants were fitted to the forces in 140 randomly displaced supercells, with Born charges found by perturbation theory with PBEsol+U, on the crystal as relaxed in that, with a U of 3.5 eV on Fe and 6.2 eV on Ni.", "The forces are those of the ferrimagnetic state that was calculated, at 0 K. Heat that the spins carry is left out, and so is their scattering of phonons. That scattering would lower the lattice's part, above all where the spins are disordered. In our test at 300 K, MnF₂, MnO and MnTe, and NiO and Fe₂O₃ with a U, came out at 0.7 to 1.4 times their measured conductivities, but Cr₂O₃ at 3.4 times.", "The strongest bonds set the cubic forces' share, which says little of a loosely held atom.", "The carriers' medians are weighted by the heat that each mode carries, and that of the free path needn't be the product of the other two. These medians follow whichever modes still carry the heat, so more scattering can raise them.", "Branches are counted from the lowest at each wavevector.", "The phonons' mesh has 1,089 wavevectors, and a listed mode's share of the heat is that of all its equivalent wavevectors together. The modes nearest Γ also stand for the longer waves that the mesh misses, so their shares, and those of the lowest frequencies, depend on the mesh.", "Tunnelling between branches is in the conductivity, and is left out of the shares of the heat and of the medians.", "An element's sites are numbered in the order in which the structure lists them.", "The heat capacity and the diffusivity too are the vibrations' alone.", "Wavevectors q are in the reciprocal axes of the conventional cell.", "The remaining notes are on the crystal's structure and ground state.", "In our tests on oxides, the gap in r²SCAN with a U missed measured ones by 0.5 eV on average, and was about as often too wide as too narrow.", "r²SCAN+U can choose the wrong magnetic order, or give one to a crystal that really has none."], "caution": "The crystal's structure or ground state is in some doubt; see the notes after the results.", "structure": {"cell": {"a": 4.979, "c": 13.539}, "sites": [["Ni", "3a", 0, 0, 0], ["Ni", "3a", 0, 0, 0.2924], ["Fe", "3a", 0, 0, 0.5001], ["Fe", "3a", 0, 0, 0.7983], ["O", "9b", -0.002, 0.7036, 0.893], ["O", "9b", 0.0065, 0.367, 0.0662]], "relaxed_in": "r²SCAN+U (U = 2.4 eV on Ni and 2.5 eV on Fe)", "starting_structure": "a calculated one from the Materials Project"}, "values": {"conductivity_W_per_m_K": 5.5, "conductivity_by_axis_W_per_m_K": {"a": 5.7, "b": 5.7, "c": 5.2}, "isotopically_pure_conductivity_W_per_m_K": 5.5, "conductivity_in_100_nm_grains_W_per_m_K": 4.2, "conductivity_by_axis_within_one_100_nm_grain_W_per_m_K": {"a": 4.3, "b": 4.3, "c": 4.0}, "frequency_below_which_heat_is_carried_in_100_nm_grains_cm-1": {"50%": 106, "90%": 226}, "percent_of_heat_by_the_lowest_three_branches_in_100_nm_grains": 80, "lattice_thermal_diffusivity_mm2_per_s": 1.4, "isochoric_heat_capacity_MJ_per_m3_K": 3.98, "heat_carriers": {"median_free_path_nm": 19, "median_speed_km_per_s": 3.8, "median_lifetime_ps": 4.5, "percent_of_heat_capacity_that_carries_half_the_heat": 0.66}, "frequency_below_which_heat_is_carried_cm-1": {"50%": 91, "90%": 206}, "percent_of_heat_by_frequency_cm-1": {"0 to 50": 18, "50 to 100": 39, "100 to 150": 26, "150 to 200": 7, "200 to 250": 5, "250 to 300": 2, "over 300": 3}, "percent_of_heat_by_branch": {"1": 25, "2": 28, "3": 31, "4": 3, "5": 1, "6": 2, "7 to 30": 9}, "modes_that_carry_the_most_heat": [{"branch": 3, "at": "q = (1/11, 0, 0)", "equivalent_wavevectors": 6, "frequency_cm-1": 54, "speed_km_per_s": 7.6, "lifetime_ps": 20, "percent_of_heat": 8.7}, {"branch": 3, "at": "q = (0, 0, 1/3)", "equivalent_wavevectors": 2, "frequency_cm-1": 57, "speed_km_per_s": 6.8, "lifetime_ps": 20, "percent_of_heat": 3.3}, {"branch": 1, "at": "q = (1/11, 0, 0)", "equivalent_wavevectors": 6, "frequency_cm-1": 28, "speed_km_per_s": 4.0, "lifetime_ps": 25, "percent_of_heat": 3.1}, {"branch": 2, "at": "q = (1/11, 0, 0)", "equivalent_wavevectors": 6, "frequency_cm-1": 30, "speed_km_per_s": 4.0, "lifetime_ps": 24, "percent_of_heat": 3.0}, {"branch": 1, "at": "q = (0, 1/11, 1/3)", "equivalent_wavevectors": 6, "frequency_cm-1": 42, "speed_km_per_s": 3.9, "lifetime_ps": 26, "percent_of_heat": 3.0}, {"branch": 3, "at": "q = (1/11, 0, 1/3)", "equivalent_wavevectors": 6, "frequency_cm-1": 79, "speed_km_per_s": 7.1, "lifetime_ps": 6.5, "percent_of_heat": 2.5}, {"branch": 3, "at": "q = (1/11, 1/11, 0)", "equivalent_wavevectors": 6, "frequency_cm-1": 92, "speed_km_per_s": 7.3, "lifetime_ps": 7.0, "percent_of_heat": 2.3}, {"branch": 2, "at": "q = (0, 1/11, 1/3)", "equivalent_wavevectors": 6, "frequency_cm-1": 45, "speed_km_per_s": 4.1, "lifetime_ps": 16, "percent_of_heat": 2.0}], "heat_capacity_weighted_anharmonic_linewidth_percent_of_frequency": 3.3, "cubic_forces_at_classical_thermal_displacements_percent_of_harmonic": 23, "four_phonon_percent_of_heat_carrying_phonons_scattering": 6, "tunnelling_percent_of_conductivity": 10}, "ground_state": {"method": "r²SCAN+U", "program": "dft", "energy_above_hull_meV_per_atom": 93, "magnetic_order": "ferrimagnetic", "kind_of_order_is_decided_in_this_method": false}, "notes_on_the_results": {"notes": ["The conductivity would be 6% higher without four-phonon scattering, and unchanged in the relaxation-time approximation.", "Our own correction for the longest sound waves, which phono3py's mesh samples poorly, gives 12% of the conductivity.", "The grains' walls are taken to scatter every phonon. The conductivity in grains includes 0.54 W/(m K) of tunnelling, which was calculated again with the walls' scattering added to the modes' widths. The values by axis within one grain include tunnelling.", "Tunnelling isn't calculated again for the mean values without four-phonon scattering and with one isotope of each element, but is held at 0.54 W/(m K).", "By the fitted force constants, the lowest optical mode at Γ is 182 cm⁻¹, moving the atoms mostly along c, with 57% of its kinetic energy on Ni (29% on Ni2 and 27% on Ni1) and 39% on Fe (26% on Fe1 and 13% on Fe2); and the lowest mode of the waves that double the cell, at q = (0, 1/2, 1), is 130 cm⁻¹, with 40% of its kinetic energy on Fe (30% on Fe1 and 10% on Fe2), 39% on Ni (25% on Ni2 and 13% on Ni1) and 21% on O (11% on O2). A mode can be low because its atoms are heavy, so these shares needn't show which atom is held most loosely.", "A separate calculation of its harmonic spectrum, by frozen waves, found no imaginary mode at its own wavevectors.", "The remaining notes are on the crystal's structure and ground state.", "The magnetic order is undecided, since the runs disagree on how the lowest states rank."]}, "run_times": {"this_property": ["Drawing of randomly displaced supercells: 2 s on 4 vCPUs (AMD EPYC).", "r²SCAN+U single point, 146 runs (spin-polarised): from 10 s (30 atoms, 24 k-points) to 83 s (50 atoms, 50 k-points) on 16 vCPUs (AMD EPYC), summing to 56 min.", "PBEsol+U single point, 2 runs (10 atoms, spin-polarised): 11 s (98 k-points) and 27 s (8×8×8 k-mesh) on 4 vCPUs (AMD EPYC).", "PBEsol+U relaxation, 2 runs (10 atoms, spin-polarised): 11 s (432 k-points, 2 steps) and 17 s (6×6×6 k-mesh, 10 steps) on 16 vCPUs (AMD EPYC).", "PBEsol+U single point with band energies (10 atoms, 432 k-points, bands at 249 k-points, spin-polarised): 23 s on 16 vCPUs (AMD EPYC).", "PBEsol+U single point with band energies, 2 runs (10 atoms, 432 k-points, spin-polarised): 28 s (bands at 45 k-points) and 28 s (bands at 15 k-points) on 4 vCPUs (AMD EPYC).", "PBEsol+U DFPT permittivity and Born charges with their ground state (10 atoms, 245 k-points, further k-points of its own for the field's response, spin-polarised): 30 s on 16 vCPUs (AMD EPYC).", "phono3py and FourPhonon, phonon Boltzmann transport with three-phonon scattering and randomly sampled four-phonon processes, after a fit of force constants to given forces (10 atoms, 1,089 three-phonon q-points): 4.8 min on 16 vCPUs (AMD EPYC).", "Together these used 17 vCPU-hours."]}}